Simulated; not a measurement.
{"formula": "WNi2Rh", "space_group": "I-4m2", "property": "optical response and colour of a metal", "method": {"name": "r²SCAN", "program": "dft", "known_error": "In our tests on 21 metals, its reflectance near 633 nm missed the measured one by 4 percentage points in the median, but by 19 to 28 in copper, TiN and AuAl₂, and in an earlier test by 38 in VN."}, "notes": ["The spectrum is that of independent particles, without local fields or spin–orbit coupling. The free electrons' damping isn't calculated, but taken as 0.1 eV. The transitions between bands are smeared by 0.1 eV, and their lifetimes, which would smooth peaks and dips, are left out.", "A reflectance is a flat surface's at normal incidence, and the colour is that of its mirror reflection in daylight. They and ε are means over polarisations. The film is free-standing and has that mean ε, and the sunlight is AM1.5G. The sphere is far smaller than the wavelength, and a value for a range is a mean over photon energy.", "The lowest plasmon is taken as the first energy at which ε₁ rises through zero with an ε₂ under 2, or under 5 if that zero is sharp."], "caution": "The crystal's structure or ground state is in some doubt; see the notes after the results.", "values": {"unscreened_plasma_energy_of_free_electrons_eV": 4.52, "polarisation_of_plasmon_and_onset": "none, as they are those of the mean ε", "lowest_plasmon_eV": null, "interband_onset_eV": null, "reflectance_percent": {"450 nm": 63, "550 nm": 59, "633 nm": 60, "650 nm": 60}, "permittivity_at_633_nm": {"ε1": 11, "ε2": 36}, "interband_ε2": {"0.5 eV": 36, "0.75 eV": 37, "1 eV": 35, "1.25 eV": 37, "1.5 eV": 37, "2 eV": 35, "3 eV": 39, "5 eV": 8.7}, "colour_CIELAB": {"L*": 82, "a*": 2, "b*": -3, "C*": 3}, "sunlight_absorbed_by_an_opaque_piece_percent": 39, "daylight_through_a_10_nm_film_percent": 11, "width_of_hyperbolic_range_eV": 0.0, "absorption_of_a_small_sphere_in_water_um2_per_um3": {"400 to 700 nm": 6.4, "700 to 1350 nm": 2.9}, "mean_interband_ε2_from_800_to_2500_nm": 36}, "structure": {"cell": {"a": 3.657, "c": 7.476}, "sites": [["W", "2a", 0, 0, 0], ["Ni", "2b", 0, 0, 0.5], ["Ni", "2c", 0, 0.5, 0.25], ["Rh", "2d", 0, 0.5, 0.75]], "relaxed_in": "r²SCAN", "starting_structure": "a calculated one from the Alexandria database"}, "ground_state": {"method": "r²SCAN", "program": "dft", "energy_above_hull_meV_per_atom": 19, "magnetic_order": "none"}, "notes_on_the_results": {"notes": ["The mean ε₁ first rises through zero at 0.63 eV, but with an ε₂ of 45 that is too damped to count as a plasmon. The mean ε has no plasmon up to 24 eV.", "Up to 8 eV, the mean ε₂ of the transitions between bands has local peaks of 39 at 1.7 eV and 41 at 2.9 eV. It is already over 1 at 0.3 eV, the lowest energy that is looked at, so no onset is given.", "At 633 nm, by axis, ε is 4.0 + 42i across c and 24 + 24i along c. Depending on the polarisation, it reflects 64% across c and 53% along c, a contrast of 11 points.", "The absorption of a small sphere of it in water has no strong, clear peak between 0.5 and 5 eV, but rises to 51 μm² per μm³ by 5 eV. The sphere's plasmon needs ε₁ near −3.5 and a small ε₂.", "From 0.58 eV to 0.83 eV, ε₁ is negative for one polarisation and positive for another, and that is the widest of several such stretches. But to count as hyperbolic it has to be larger in size than ε₂ in both, and no such range is 0.05 eV wide. Within that stretch it comes nearest at 0.68 eV, where ε is 12 + 44i across c and −12 + 44i along c.", "The remaining notes are on the crystal's structure and ground state.", "The crystal lies 19 meV per atom above another structure of this formula, one built by analogy with a form of WNi₂Ir, in space group Pnma."]}, "run_times": {"this_property": ["r²SCAN single point with independent-particle optics (4 atoms, 1,152 k-points, 288-point k-mesh for the optics, 72 bands, k·p interpolation between the k-points): 41 s on 4 vCPUs (AMD EPYC)."]}}